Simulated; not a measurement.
{"material": "I4₁/amd Sn(101) on P-3m1 Sc₂C(0001)", "family": "joints between two conductors", "design": {"substrate": "Sc2C", "film": "Sn", "fit": 1}, "method": "One abrupt interface between two stoichiometric slabs in vacuum, at 0 K, with the film strained to the substrate. Indices are on the axes of each space group's standard setting. Each crystal was relaxed beforehand in r²SCAN+rVV10 in VASP. The learned potential PET-MAD ranked its faces and endings, and with D3 chose the arrangement, and but for magnetic metals and some other magnets set the film's thinning and inner displacements and each slab's far face, which DFT holds as they are. r²SCAN+rVV10 in our DFT code (PAW, 480 eV, dipole correction) relaxed up to 6 Å on each side of the interface, and the same atoms of each slab alone, for up to three pairs of endings. The values are those of the pair with the highest work of separation less the cost of its two cuts, which is the potential's less what the bare slabs gain in DFT.", "check_against_measurements": {"summary": "The works were compared with published values for 30 pairs. The 6 pairs of solid elements, whose values rest on estimated surface energies, were 0.27 J/m² off (root mean square), but the 24 of a metal on a carbide, nitride or boride, mostly measured as liquid drops and then raised by 28% (the median by which the solid metals' calculated surface energies exceed their liquids' measured surface tensions), were 1.3 J/m² too high on average, and their differences hardly beat predicting none (1.15 against 1.26 J/m²). The work functions of 41 faces, nearly all of elements, were 0.31 eV off, and 0.11 eV too low on average. Works between other compounds, and the distance, are unchecked. About a fifth of the library was added after this comparison: most of its magnets, ordered alloys and semimetals, every crystal of over 24 atoms, and those with Pr, Nd or a noble gas.", "properties": {"work of separation": {"bar": "missed, with an error in a change of 1.18 J/m², against a bar of 0.45 and 1.44 for predicting no change", "least_change_taken_as_resolved": "1.45 J/m²"}, "contact potential": {"bar": "missed, with an error in a change of 0.41 eV, against a bar of 0.30 and 0.82 for predicting no change", "least_change_taken_as_resolved": "0.45 eV"}}}, "warnings": ["Nothing tests how far the two crystals would react in time, or whether this interface could be grown. Other faces, endings or oxygen contents can give very different values."], "caution": "Some of these results are doubtful; see the notes after them.", "substrate": {"formula": "Sc2C", "space_group": "P-3m1", "lattice_lengths_A": [3.322, 3.322, 5.645], "face": "(0001)", "cells_in_the_ending": 1, "outer_planes_before_relaxing": "Sc, C at 1.2 Å, Sc at 2.5 Å", "on_the_relaxed_bare_face": "each element's outermost atom lies at a depth of 0.0 Å for Sc and 1.1 Å for C", "bare_work_function_eV": 4.22}, "film": {"formula": "Sn", "space_group": "I4_1/amd", "lattice_lengths_A": [5.836, 5.836, 3.185], "face": "(101)", "cells_in_the_ending": 1, "outer_planes_before_relaxing": "Sn, Sn at 0.7 Å, Sn at 2.8 Å", "note": "The lattice lengths are the unstrained crystal's, and the bare levels the strained film's.", "bare_work_function_eV": 4.35}, "fit": "2 cells of Sn(101) on 4 of Sc₂C(0001), with [010] along [1-100], in 38.2 Å² and 56 atoms; the film is strained by −0.1% and −1.4% in the plane and +0.9% along its normal", "values": {"work_of_separation_J_per_m2": 2.85, "shortest_distance_across_A": 3.02, "contact_potential_eV": 0.13}, "standard_errors": {}, "definitions": {"work_of_separation_J_per_m2": "The energy to part the interface into two relaxed slabs, with the film still strained.", "shortest_distance_across_A": "The shortest distance between an atom of the substrate and one of the film.", "contact_potential_eV": "The film's work function less the substrate's, on the bare faces that join."}, "search": ["the learned potential PET-MAD, with D3's dispersion, relaxed 32 placings, and has a work of separation of 2.94 J/m² for this one", "Sc₂C ends, before relaxing and in one cell of its face, in Sc, C at 1.2 Å, Sc at 2.5 Å", "Sn ends, before relaxing and in one cell of its face, in Sn, Sn at 0.7 Å, Sn at 2.8 Å"], "other_endings": [], "bonding": "shortest distance across 3.02 Å (Sn–Sc, the film's atom first); contacts within 1.17 times their covalent radii and 0.7 Å of both atoms' shortest: Sn–Sc 31.4 per nm² at 3.02–3.28 Å", "structure": {"cell_A": [[0.0, 5.754, 0.0], [-6.644, 0.0, 0.0], [0.0, 0.0, 40.96]], "symbols": "Sc C Sc Sc C Sc Sc C Sc Sc C Sc Sc C Sc Sc C Sc Sc C Sc Sc C Sc Sc C Sc Sc C Sc Sc C Sc Sc C Sc Sn Sn Sn Sn Sn Sn Sn Sn Sn Sn Sn Sn Sn Sn Sn Sn Sn Sn Sn Sn", "substrate_atoms": 36, "positions_from_the_learned_potential_A": [[-1.65, 0.95, 6.72], [-3.31, 5.75, 7.88], [-3.31, 1.91, 9.15], [-1.66, 0.96, 12.17], [-3.32, -0.0, 13.41], [-3.32, 1.92, 14.64], [-1.68, 2.56, 17.65], [-3.34, 1.6, 18.87], [-3.33, 3.51, 20.09], [-3.31, 3.83, 6.72], [-4.97, 2.87, 7.88], [-4.97, 4.79, 9.15], [-3.32, 3.84, 12.17], [-4.98, 2.88, 13.41], [-4.98, 4.8, 14.64], [-3.34, 5.43, 17.65], [-5.0, 4.48, 18.86], [-5.02, 0.64, 20.08], [-4.97, 0.95, 6.72], [-6.63, 5.75, 7.88], [-6.63, 1.91, 9.15], [-4.98, 0.96, 12.17], [0.0, 0.0, 13.41], [-0.0, 1.92, 14.64], [-5.0, 2.56, 17.65], [-0.03, 1.6, 18.87], [-0.01, 3.52, 20.09], [-6.63, 3.83, 6.72], [-1.65, 2.87, 7.88], [-1.65, 4.79, 9.15], [-0.0, 3.84, 12.17], [-1.66, 2.88, 13.41], [-1.66, 4.8, 14.64], [-0.02, 5.43, 17.65], [-1.68, 4.48, 18.87], [-1.69, 0.64, 20.1], [-0.84, 2.53, 34.24], [-3.72, 2.52, 33.51], [-6.05, 2.53, 31.52], [-2.33, 2.53, 30.75], [-4.55, 2.53, 28.68], [-0.83, 2.53, 27.94], [-2.3, 2.53, 25.38], [-5.31, 2.53, 25.41], [-1.52, 2.53, 22.56], [-4.94, 2.54, 22.52], [-4.16, 5.4, 34.24], [-0.39, 5.4, 33.51], [-2.73, 5.41, 31.52], [-5.65, 5.4, 30.75], [-1.23, 5.41, 28.68], [-4.15, 5.41, 27.94], [-6.39, 5.41, 25.52], [-2.79, 5.41, 25.32], [-3.52, 5.41, 22.53], [-0.1, 5.42, 22.56]], "relaxed_positions_A": [[-1.65, 0.95, 6.72], [-3.31, 5.75, 7.88], [-3.31, 1.91, 9.15], [-1.66, 0.96, 12.17], [-3.32, 0.0, 13.41], [-3.32, 1.92, 14.64], [-1.69, 2.72, 17.68], [-3.34, 1.75, 18.9], [-3.33, 3.66, 20.13], [-3.31, 3.83, 6.72], [-4.97, 2.87, 7.88], [-4.97, 4.79, 9.15], [-3.32, 3.84, 12.17], [-4.98, 2.88, 13.41], [-4.98, 4.8, 14.64], [-3.34, 5.6, 17.68], [-5.0, 4.63, 18.9], [-5.02, 0.79, 20.11], [-4.97, 0.95, 6.72], [-6.63, 5.75, 7.88], [-6.63, 1.91, 9.15], [-4.98, 0.96, 12.17], [0.0, 0.0, 13.41], [0.0, 1.92, 14.64], [-5.01, 2.72, 17.68], [-0.03, 1.75, 18.91], [-0.01, 3.67, 20.12], [-6.63, 3.83, 6.72], [-1.65, 2.87, 7.88], [-1.65, 4.79, 9.15], [0.0, 3.84, 12.17], [-1.66, 2.88, 13.41], [-1.66, 4.8, 14.64], [-0.02, 5.6, 17.68], [-1.68, 4.63, 18.91], [-1.7, 0.79, 20.13], [-0.8, 2.61, 34.3], [-3.68, 2.61, 33.57], [-6.02, 2.62, 31.59], [-2.29, 2.61, 30.81], [-4.51, 2.61, 28.74], [-0.79, 2.61, 28.0], [-2.25, 2.61, 25.46], [-5.28, 2.62, 25.5], [-1.45, 2.65, 22.62], [-4.94, 2.66, 22.59], [-4.13, 5.49, 34.3], [-0.36, 5.49, 33.57], [-2.69, 5.49, 31.59], [-5.62, 5.49, 30.81], [-1.19, 5.49, 28.74], [-4.12, 5.49, 28.0], [-6.32, 5.5, 25.64], [-2.79, 5.49, 25.35], [-3.59, 5.53, 22.57], [-0.1, 5.54, 22.64]], "largest_force_eV_per_A": 0.042}, "notes_on_the_results": {"warnings": ["The joined cell has rearranged, moving an atom of Sc in Sc₂C by 1.8 Å and an atom of Sn in Sn by 1.3 Å, and another search could end elsewhere.", "Alone, the slab of Sc₂C has rearranged, moving an atom of Sc by 1.9 Å, much as in the joined cell. Its bare levels are that slab's, and the work is measured against it.", "In the joined cell, through much of the slab of Sn, some distances between neighbours have changed by about 0.5 Å beyond any strain, so it may no longer have the structure that is named."]}, "run_times": ["structure search with the learned potential PET-MAD and D3 (56 atoms): 69 s on 16 vCPUs (AMD EPYC).", "r²SCAN+rVV10 relaxation of a slab in our DFT code, 2 runs (20 to 56 atoms): 152 to 177 s each on 16 vCPUs (AMD EPYC, Intel Xeon).", "r²SCAN+rVV10 single point of a slab in our DFT code, 2 runs (20 to 56 atoms): 28 to 123 s each on 16 vCPUs (AMD EPYC, Intel Xeon).", "r²SCAN+rVV10 relaxation of a slab in our DFT code (36 atoms): 123 s on 16 vCPUs (AMD EPYC).", "r²SCAN+rVV10 single point of a slab in our DFT code (36 atoms): 172 s on 16 vCPUs (Intel Xeon)."]}